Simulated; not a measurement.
{"formula": "K3NiO2", "space_group": "P4_12_12", "property": "a calculation that gave no result", "of": {"calculation": "magnetocrystalline anisotropy", "settings": {"functional": "r2SCAN", "self-consistent": false}}, "method": {"name": "magnetocrystalline anisotropy, for the crystal as relaxed in r²SCAN", "program": "dft"}, "notes": ["The remaining notes are on the crystal's structure and ground state.", "r²SCAN can choose the wrong magnetic order, or give one to a crystal that really has none."], "caution": "The crystal's structure or ground state is in some doubt; see the notes after the results.", "structure": {"cell": {"a": 6.022, "c": 13.744}, "sites": [["K", "4a", 0.0568, 0.0568, 0], ["K", "8b", 0.0232, 0.4771, 0.6247], ["Ni", "4a", 0.5041, 0.5041, 0], ["O", "8b", 0.1987, 0.2116, 0.2382]], "relaxed_in": "r²SCAN", "starting_structure": "a measured one from the Crystallography Open Database"}, "ground_state": {"method": "r²SCAN", "program": "dft", "energy_above_hull_meV_per_atom": 0, "magnetic_order": "ferromagnetic", "kind_of_order_is_decided_in_this_method": false}, "notes_on_the_results": {"notes": ["The anisotropy is not settled, since the spins' response to spin–orbit coupling comes out unstable. An unstable response may be the method's fault, or the calculated collinear order may be no minimum.", "The remaining notes are on the crystal's structure and ground state.", "The magnetic order is undecided, since the lowest states are too close to rank with confidence.", "The gap depends on the order: in r²SCAN and on the same k-points, another state, with opposed spins and no net moment, has a gap that is 0.08 eV wider.", "Without a U, the gap in r²SCAN of a compound with moments on an open d shell can be several times too narrow."]}, "run_times": {"this_calculation": ["r²SCAN single point with force-theorem magnetic anisotropy, stopped by an error, 3 runs (24 atoms, 36 k-points, spin-polarised): 98 s to 2.6 min each on 16 vCPUs (AMD EPYC), summing to 6.5 min."]}}